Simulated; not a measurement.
{"formula": "BaSrPt10", "space_group": "Pmmm", "property": "electric field gradients and quadrupole couplings", "method": {"name": "r²SCAN", "program": "dft", "known_error": "These runs use's own PAW data, which differ from the ground state's."}, "notes": ["The gradients are for atoms at rest. Vzz is the tensor's principal value of largest size. A coupling is the size of eQVzz/h, for the isotope's tabulated quadrupole moment Q (Stone, IAEA, INDC(NDS)-0833, 2021). A site's number counts its element's sites in the structure's order.", "Spin–orbit coupling is left out, which can move the gradients at and beside Pt. In our tests it moved some heavy elements' by next to nothing, and Bi's in Bi₂Se₃ by over half."], "caution": "Some of these results are doubtful; see the notes after them.", "structure": {"cell": {"a": 4.337, "b": 5.509, "c": 9.557}, "sites": [["Ba", "1a", 0, 0, 0], ["Sr", "1g", 0, 0.5, 0.5], ["Pt", "1d", 0.5, 0, 0.5], ["Pt", "1f", 0.5, 0.5, 0], ["Pt", "2q", 0, 0, 0.3368], ["Pt", "2r", 0, 0.5, 0.1705], ["Pt", "4v", 0.5, 0.2516, 0.2539]], "relaxed_in": "r²SCAN", "starting_structure": "a calculated one from the Alexandria database"}, "values": {"sites": {"Ba": {"Vzz_1e21_V_per_m2": 11.0, "asymmetry": 0.01, "isotope": "137Ba", "quadrupole_coupling_size_MHz": 62.9, "highest_NQR_line_MHz": 31.5}, "Sr": {"Vzz_1e21_V_per_m2": 6.83, "asymmetry": 0.03, "isotope": "87Sr", "quadrupole_coupling_size_MHz": 50.4, "highest_NQR_line_MHz": 8.4}, "Pt1": {"Vzz_1e21_V_per_m2": 13.4, "asymmetry": 0.84, "Vzz_axis": "along b"}, "Pt2": {"Vzz_1e21_V_per_m2": 14.7, "asymmetry": 0.87, "Vzz_axis": "along b"}, "Pt3": {"Vzz_1e21_V_per_m2": -13.0, "asymmetry": 0.03, "Vzz_axis": "along a"}, "Pt4": {"Vzz_1e21_V_per_m2": -13.8, "asymmetry": 0.04, "Vzz_axis": "along a"}, "Pt5": {"Vzz_1e21_V_per_m2": 14.2, "asymmetry": 0.84, "Vzz_axis": "at 90° to its shortest bond (to Pt)"}}}, "ground_state": {"method": "r²SCAN", "program": "dft", "energy_above_hull_meV_per_atom": 1, "magnetic_order": "none"}, "notes_on_the_results": {"notes": ["By Löwdin's projections in the DFT code, Pt2's d orbitals hold 8.95 electrons, and dxy + dx²−y² − (dxz + dyz)/2 − dz² is −0.23, with z along the axis of Vzz; Pt4's d orbitals hold 8.99 electrons, and dxy + dx²−y² − (dxz + dyz)/2 − dz² is +0.29, with z along the axis of Vzz; Pt5's d orbitals hold 8.93 electrons, and dxy + dx²−y² − (dxz + dyz)/2 − dz² is −0.23, with z along the axis of Vzz. These counts move charge from anions to cations, so they compare only between sites with like neighbours, and to about 0.03 electron. A positive imbalance makes Vzz more positive, but uneven p orbitals, which aren't counted, often outweigh it.", "The gradient at Pt1, Pt2, Pt3, Pt4 and Pt5 is what is left of large parts that cancel.", "At Ba and Sr, a coarser mesh of k-points may change the gradient by up to a quarter, or by 0.04 × 10²¹ V/m² where it is small.", "We haven't compared a gradient at Pt1, Pt2, Pt3, Pt4 and Pt5 with measurement, so the known error doesn't cover it.", "Where the asymmetry is near 1, Vzz's sign and axis say little."]}, "run_times": {"this_property": ["r²SCAN single point with electric field gradients (12 atoms, 880 k-points): 57 s on 4 vCPUs (Intel Xeon).", "r²SCAN single point with electric field gradients on a coarser k-mesh as a check (12 atoms, 378 k-points): 64 s on 4 vCPUs (Intel Xeon).", "r²SCAN single point (12 atoms, 378 k-points): 61 s on 4 vCPUs (AMD EPYC).", "Together these used 12 vCPU-minutes."]}}